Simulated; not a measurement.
{"formula": "Sr2Pd2Bi", "space_group": "C2/c", "property": "Bader charges", "method": {"name": "r²SCAN+rVV10, with Bader's analysis of the density", "program": "our DFT code", "known_error": "In our tests on over 100 crystals, our DFT code's and VASP's mean charges of an element differed by 0.01 e in the median, and by about 0.3 e at most, in perchlorates, where our DFT code's match a calculation with all the electrons."}, "notes": ["A Bader charge is not an oxidation state: in a salt it's usually smaller, and in an alloy it also counts how the atoms share the space.", "Our own script averages the atoms' charges, and gives any maximum of the density on a bond between two like atoms of a non-metal or metalloid to those atoms.", "Electrons between the atoms, as in an electride, count as an atom's unless the density has a maximum there.", "The values leave out spin–orbit coupling."], "structure": {"cell": {"a": 10.347, "b": 5.918, "c": 8.621, "beta": 103.81}, "sites": [["Sr", "8f", 0.1487, 0.1533, 0.15], ["Pd", "8f", 0.1354, 0.3699, 0.4913], ["Bi", "4e", 0, 0.6681, 0.25]], "relaxed_in": "r²SCAN+rVV10", "starting_structure": "a calculated one from the Alexandria database"}, "values": {"mean_charges_e": {"Sr": 1.33, "Pd": -0.95, "Bi": -0.76}, "mean_basin_volumes_Å3": {"Sr": 19.6, "Pd": 26.9, "Bi": 35.1}}, "ground_state": {"method": "r²SCAN+rVV10", "program": "our DFT code", "energy_above_hull_meV_per_atom": 71, "magnetic_order": "none"}, "notes_on_the_results": {"notes": ["The remaining notes are on the crystal's structure and ground state.", "Another structure of this formula, one from Alexandria in space group Immm, lies 12 meV per atom below the crystal."]}, "run_times": {"this_property": ["Our DFT code, r²SCAN+rVV10 single point with Bader charges (10 atoms, 405 k-points): 24 s on 16 vCPUs (Intel Xeon)."]}}